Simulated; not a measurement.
{"formula": "MgZnSe2", "space_group": "P-4m2", "property": "phonon-limited carrier mobility", "of": {"carriers": "holes"}, "method": {"name": "Iterated Boltzmann equation with all phonons and electron–phonon matrix elements in PBEsol at the structure given, dipoles and quadrupoles included, on bands that our own script fitted to HSE06's, with spin–orbit coupling in the bands but not in the permittivities", "program": "ABINIT 10.8.3, and our DFT code for HSE06's bands", "known_error": "It leaves out defects, dopants and two-phonon scattering, and in our tests on ten mobilities it gave 0.7 to 3.2 times the measured value, and typically 1.7 times."}, "notes": ["The mobility is the ordered model's. Order can split the bands' edges, and scattering by disorder is left out, so the disordered alloy's may be several times lower.", "The conductivity mass is the harmonic mean over three axes.", "Values without an axis are means over directions.", "The acoustic phonons' share is that of the resistivity's mean over directions, on the coarser mesh of wavevectors.", "The remaining notes are on the crystal's structure and ground state.", "The gap in r²SCAN+rVV10 is typically 20 to 30% too narrow, by our tests."], "caution": "The crystal's structure or ground state is in some doubt; see the notes after the results.", "structure": {"cell": {"a": 4.08, "c": 5.817}, "sites": [["Mg", "1a", 0, 0, 0], ["Zn", "1c", 0.5, 0.5, 0.5], ["Se", "2g", 0, 0.5, 0.2629]], "relaxed_in": "r²SCAN+rVV10", "starting_structure": "an ordered model of a disordered alloy, made by putting other elements into a structure from the Materials Project or the Crystallography Open Database and relaxing it with the learned potential PET-OMat"}, "values": {"drift_mobility_300K_cm2_per_V_s": 34, "drift_mobility_by_axis_300K_cm2_per_V_s": {"a": 35, "c": 33}, "weighted_mobility_300K_cm2_per_V_s": 50, "diffusion_coefficient_300K_cm2_per_s": 0.88, "momentum_relaxation_time_300K_fs": 19, "acoustic_branches_share_of_resistance_to_nearest_5_percent": 10, "conductivity_mass_300K_in_electron_masses": 0.96, "conductivity_mass_by_axis_300K_in_electron_masses": {"a": 0.93, "c": 1.0}, "density_of_states_mass_of_all_valleys_300K_in_electron_masses": 1.3, "effective_density_of_states_300K_1e19_per_cm3": 3.6, "modelled_seebeck_coefficient_at_1e18_per_cm3_300K_microvolt_per_K": 500, "modelled_highest_power_factor_300K_microwatt_per_cm_K2": 7.8, "electronic_permittivity": 5.1, "static_permittivity": 7.8, "highest_phonon_energy_meV": 43}, "ground_state": {"method": "r²SCAN+rVV10", "program": "our DFT code", "energy_above_hull_meV_per_atom": 30, "magnetic_order": "none"}, "notes_on_the_results": {"notes": ["The holes lie in one valley at Γ. The band nearest the gap holds 93% of the holes, and the next bands hold the rest.", "The permittivities are PBEsol's, with its gap widened by 1.18 eV, as much as HSE06 widens it between PBEsol's edges. 1/ε∞ − 1/ε₀, together with the polar phonons' energy, sets how strongly those of long wavelength scatter. At shorter wavelengths the scattering keeps more of PBEsol's own screening.", "The Seebeck coefficient and the power factor are from a model with these carriers alone, in which the conductivity is a power of the energy, fitted to the Boltzmann equation's solution. The power factor is the highest within the doping that the model covers, at about 7 × 10¹⁹ per cm³. The model leaves out scattering by dopants, screening by their carriers, and phonon drag. In our tests on 19 samples of seven crystals, within the doping that it covers, the model gave 0.3 to 1.4 times the measured Seebeck coefficients, and typically 0.8 times. It gave 1.2 to 6 times four measured power factors. With a third as many wavevectors the power factor is 16% higher. On that mesh the mobility changes the other way, so the difference comes from the model's fitted exponent or the density-of-states mass.", "With PBEsol's own bands (conductivity mass 1 mₑ) and electronic permittivity (5.9), the mobility would be about the same. With a third as many wavevectors for the carriers, the mobility is 2% lower. That is for the mean. The coarser mesh gives 32 in the basal plane and 37 along c.", "The remaining notes are on the crystal's structure and ground state.", "Another structure of this formula, one from Alexandria in space group Pna2_1, lies 6 meV per atom below the crystal."]}, "run_times": {"this_property": ["ABINIT, PBEsol search for band valleys with its ground state (4 atoms, bands with spin–orbit coupling): 4.0 min on 32 vCPUs (Intel Xeon).", "ABINIT, PBEsol DFPT electron–phonon coupling with its ground state and iterative Boltzmann mobilities (4 atoms, 48-point q-mesh, k-meshes up to 38×38×32 near the band edge, bands with spin–orbit coupling): 46 min on 60 vCPUs (Intel Xeon)."]}}